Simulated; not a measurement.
{"formula": "SrCoNpO5", "space_group": "C2/c", "property": "refractive index and optical absorption", "method": {"name": "r²SCAN+U by independent particles, moved to HSE06's gap, without excitons, local fields, phonons or spin–orbit coupling", "program": "dft", "known_error": "We have no test on magnets, and in our tests on 54 other crystals with direct gaps over 1.2 eV, it missed the refractive index measured below the gap by 3% on average."}, "notes": ["In a magnet one shift for all transitions is crude, and those within an ion's own shell, which colour many such crystals, are missing. With Np, spin–orbit coupling could lower the edge by anything from almost nothing to about 1.2 eV, and no value from this spectrum is corrected for that. If p, d or f levels of Np form a band edge, spin–orbit coupling mixes them, which can brighten a weak or forbidden transition, though not one that parity forbids, and can shrink the spread between polarisations. r²SCAN+U misplaces the f levels of Np, so the transitions from or to them are unreliable.", "Spin–orbit coupling, which is left out, splits a partly filled f shell, and may change the gap and this spectrum markedly.", "The onsets share the error of HSE06's gap. We have no test on such magnets, and in our tests on four magnetic dioxides of actinides HSE06 missed the measured gap by 0.3 eV on average.", "The remaining notes are on the crystal's structure and ground state.", "A partly filled 5f shell has several states in r²SCAN, and a calculation can end in one that is up to 0.1 eV per atom above the lowest, with another gap and another ranking of the magnetic orders.", "The ground state's moments on neptunium are the spins alone, without the orbital moments that spin–orbit coupling brings. The real moments on neptunium, and their order, may be quite different, or they may vanish.", "r²SCAN puts the filled 5f levels of neptunium too high and the empty ones too low, so the real gap may be much wider than r²SCAN's, as it was by 1.5 to 2 eV in our tests of three dioxides.", "With spin–orbit coupling a gap in r²SCAN+U is usually too narrow, so it needn't be nearer the real one than the gap without.", "r²SCAN+U can choose the wrong magnetic order, or give one to a crystal that really has none."], "structure": {"cell": {"a": 7.023, "b": 9.612, "c": 7.921, "beta": 114.33}, "sites": [["Sr", "4e", 0, 0.3306, 0.25], ["Co", "4e", 0, 0.6874, 0.25], ["Np", "4a", 0, 0, 0], ["O", "4e", 0, 0.0748, 0.25], ["O", "8f", 0.0975, 0.199, 0.598], ["O", "8f", 0.1968, 0.4488, 0.9134]], "relaxed_in": "r²SCAN+U (U = 2.3 eV on Co)", "starting_structure": "a calculated one from the Alexandria database"}, "values": {"refractive_index_at_long_wavelengths": 2.08, "electronic_permittivity": 4.34, "refractive_index_at_589_nm": 2.17, "refractive_index_at_589_nm_by_polarisation": {"at 13° from c": 2.1, "along b": 2.2, "at 37° from a": 2.22}, "birefringence_at_long_wavelengths": 0.109, "birefringence_at_589_nm": 0.122, "abbe_number": null, "onset_of_direct_absorption_at_1_per_μm_eV": 3.29, "onset_above_band_gap_eV": 0.79, "onset_of_direct_absorption_at_10_per_μm_eV": 3.62, "direct_absorption_at_589_nm_per_μm": 0, "efficiency_of_an_ideal_solar_cell_0.5_μm_thick_by_direct_absorption_percent": 1.7}, "ground_state": {"method": "r²SCAN+U", "program": "dft", "energy_above_hull_meV_per_atom": 46, "magnetic_order": "ferromagnetic"}, "notes_on_the_results": {"notes": ["Every transition is moved up by 1.28 eV, which makes the least direct gap 3.10 eV, as in HSE06. The band gap in HSE06 is 2.50 eV, and without a phonon or the flip of a spin nothing is absorbed between the two.", "The transition across r²SCAN+U's least direct gap, at Γ, is forbidden or nearly so: its Kane energy 2|p|²/m is under 0.01 eV. The first transition at that point whose mean Kane energy is 1 eV or more lies 2.27 eV higher.", "Some polarisation reaches 1 per μm at 3.27 eV, and at 3.37 eV all of them do, a spread of 0.10 eV. The first polarisation lies along b and the last nearly perpendicular to the bc plane, 90° apart.", "Up to 10 eV, the mean ε₂, smoothed by 0.1 eV, has peaks of 4.1 at 5.1 eV, 3.5 at 7.7 eV and 3.2 at 9.4 eV.", "The mean index rises by 0.0777 from 656 to 486 nm, for an Abbe number of 15.1, which doesn't count, since with the flip of a spin the crystal could absorb some of that light across its band gap.", "Sunlight (AM1.5G) offers 6.2 mA/cm² above the band gap of 2.50 eV, of which a film 500 nm thick on a mirror, with no reflection at its front, absorbs 0.9 by direct transitions. With only the radiative loss of a perfect absorber with that gap, a film's efficiency would be 1.7%."]}, "run_times": {"this_property": ["HSE06 single point with band energies, 2 runs (16 atoms, 30 k-points, bands at 4 k-points, spin-polarised): 4.5 to 4.7 min each on 16 vCPUs (Intel Xeon).", "PBEsol+U single point, 2 runs (16 atoms, 12 k-points, spin-polarised): 17 to 24 s each on 4 vCPUs (Intel Xeon).", "PBEsol+U search for the lowest filling of the orbitals (16 atoms, 12 k-points, spin-polarised, light settings): 3.7 min on 4 vCPUs (Intel Xeon).", "r²SCAN+U single point with independent-particle optics, 2 runs (16 atoms, 192 k-points, spin-polarised): 46 s (1 k-point for the optics, 68 empty bands) and 21 min (96 empty bands, k·p interpolation between the k-points) on 16 vCPUs.", "Together these used 8.6 vCPU-hours."]}}